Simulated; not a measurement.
{"formula": "Ca5SnSe6", "space_group": "C2/m", "property": "phonon spectrum", "method": {"name": "harmonic phonons by finite displacements in r²SCAN+rVV10", "program": "The DFT code for the forces and phonopy 4.13 for the interpolation, with our own scripts for the force constants and sums", "known_error": "In our tests of r²SCAN on insulators without moments, the highest optical frequency at Γ, without any longitudinal shift, was typically 1.3% from the measured one (91 crystals) and the entropy at 298 K 1.2% (62), with nine in ten within about 6 and 4%, but one soft polar mode was 30% too low."}, "notes": ["The force constants are from frozen waves at 6 distinct wavevectors, on a superlattice that is at least 14 Å across.", "The LO–TO splitting is from Born charges and ε∞ found by perturbation theory with r²SCAN.", "The optical frequencies at Γ are without the shift of the longitudinal modes.", "The sums over the modes are given whether or not the crystal survives to each temperature, and leave out anharmonicity and thermal expansion.", "An instability between the calculated wavevectors could be missed, as could a weak one to a uniform strain.", "The Debye temperature is that of a Debye spectrum with the same mean frequency, and can lie far from the usual one, which rests on the sound waves.", "The dispersion's lines are in the reciprocal axes of the conventional cell, and run from Γ up to the wave that doubles the primitive cell. A point with * is interpolated, which is least sure for the lowest branches, and can make a real mode imaginary. At ζ = 0 the longitudinal modes have their shift for that direction.", "Wavevectors q are in the reciprocal axes of the conventional cell. After ≡ comes the shortest equivalent one.", "The values leave out spin–orbit coupling.", "The remaining notes are on the crystal's structure and ground state.", "The gap in r²SCAN+rVV10 is typically 20 to 30% too narrow, by our tests."], "values": {"has_imaginary_modes": false, "highest_frequency_cm-1": 259, "optical_frequencies_at_gamma_cm-1": [79, 82, 84, 99, 108, 109, 110, 113, 115, 116, 116, 122, 124, 137, 138, 140, 144, 158, 159, 166, 168, 172, 179, 182, 183, 185, 189, 192, 198, 201, 209, 209, 241], "highest_longitudinal_frequency_at_gamma_cm-1": 259, "frequencies_at_zone_boundary_cm-1": {"q = (1, 0, 0) ≡ (0, 1, 0)": [59, 63, 65, 71, 78, 86, 92, 93, 108, 109, 110, 113, 115, 117, 120, 123, 123, 124, 138, 141, 158, 160, 168, 168, 174, 180, 183, 185, 187, 190, 192, 201, 209, 227, 241, 246], "q = (1/2, 1/2, 0)": [61, 67, 68, 76, 84, 87, 93, 100, 102, 102, 104, 113, 119, 120, 126, 126, 130, 131, 134, 135, 140, 168, 172, 172, 180, 181, 183, 185, 186, 190, 197, 205, 209, 218, 226, 241], "q = (0, 0, 1/2)": [63, 64, 78, 78, 82, 96, 96, 99, 107, 108, 110, 112, 114, 115, 117, 117, 118, 137, 138, 141, 143, 167, 168, 169, 176, 180, 180, 186, 191, 191, 197, 201, 207, 211, 239, 258], "q = (1/2, 1/2, 1/2)": [64, 66, 70, 75, 79, 85, 86, 86, 89, 93, 100, 114, 115, 121, 123, 124, 138, 138, 140, 140, 158, 163, 166, 171, 176, 182, 182, 184, 186, 187, 191, 203, 214, 220, 231, 241], "q = (1, 0, 1/2) ≡ (0, 1, 1/2)": [68, 68, 71, 78, 78, 82, 93, 93, 95, 100, 101, 105, 109, 117, 120, 131, 132, 142, 144, 146, 149, 168, 170, 171, 177, 182, 183, 184, 186, 186, 204, 207, 212, 216, 221, 225]}, "dispersion_cm-1": {"(ζ, 0, 0)": {"ζ = 0": [0, 0, 0, 80, 84, 91, 103, 108, 109, 110, 113, 115, 116, 117, 122, 124, 137, 138, 140, 144, 158, 159, 166, 168, 172, 181, 183, 184, 189, 192, 198, 199, 209, 209, 240, 255], "ζ = 1/2*": [66, 66, 70, 74, 86, 88, 91, 95, 103, 105, 106, 106, 112, 117, 118, 122, 131, 139, 141, 145, 146, 168, 170, 171, 175, 179, 184, 185, 186, 189, 201, 202, 212, 215, 220, 248], "ζ = 1": [59, 63, 65, 71, 78, 86, 92, 93, 108, 109, 110, 113, 115, 117, 120, 123, 123, 124, 138, 141, 158, 160, 168, 168, 174, 180, 183, 185, 187, 190, 192, 201, 209, 227, 241, 246]}, "(0, ζ, 0)": {"ζ = 0": [0, 0, 0, 79, 82, 92, 99, 109, 110, 113, 114, 115, 116, 116, 122, 124, 137, 138, 140, 144, 158, 159, 168, 169, 172, 179, 182, 185, 189, 192, 195, 201, 209, 209, 241, 255], "ζ = 1/2*": [32, 42, 59, 79, 80, 89, 89, 92, 102, 106, 108, 115, 119, 120, 121, 123, 131, 137, 146, 148, 152, 156, 169, 172, 174, 181, 183, 186, 189, 189, 193, 194, 217, 225, 232, 252], "ζ = 1": [59, 63, 65, 71, 78, 86, 92, 93, 108, 109, 110, 113, 115, 117, 120, 123, 123, 124, 138, 141, 158, 160, 168, 168, 174, 180, 183, 185, 187, 190, 192, 201, 209, 227, 241, 246]}, "(0, 0, ζ)": {"ζ = 0": [0, 0, 0, 81, 84, 88, 99, 108, 110, 113, 115, 115, 116, 117, 122, 124, 137, 138, 140, 144, 158, 159, 166, 168, 172, 179, 183, 185, 189, 192, 198, 201, 209, 209, 235, 259], "ζ = 1/4*": [38, 38, 54, 81, 83, 89, 103, 103, 108, 110, 110, 113, 114, 117, 118, 119, 138, 139, 141, 142, 144, 163, 167, 171, 173, 180, 182, 185, 188, 190, 201, 202, 207, 209, 237, 259], "ζ = 1/2": [63, 64, 78, 78, 82, 96, 96, 99, 107, 108, 110, 112, 114, 115, 117, 117, 118, 137, 138, 141, 143, 167, 168, 169, 176, 180, 180, 186, 191, 191, 197, 201, 207, 211, 239, 258]}}, "density_of_states": {"bin_width_cm-1": 20, "percent_of_modes": [0, 1, 3, 8, 12, 15, 13, 8, 11, 17, 6, 5, 2]}, "mean_frequency_cm-1": 142, "mean_frequency_by_element_cm-1": {"Ca": 174, "Sn": 85, "Se": 125}, "debye_temperature_of_the_mean_frequency_K": 273, "widest_gap_cm-1": 0, "zero_point_energy_meV_per_atom": 26.4, "vibrational_free_energy_meV_per_atom": {"50 K": 26, "100 K": 21, "200 K": 0, "298 K": -33, "600 K": -178, "1000 K": -429}, "vibrational_entropy_J_per_K_mol_atoms": {"50 K": 4.0, "100 K": 13.2, "200 K": 27.4, "298 K": 36.8, "600 K": 53.8, "1000 K": 66.4}, "isochoric_heat_capacity_J_per_K_mol_atoms": {"50 K": 8.6, "100 K": 17.6, "200 K": 22.7, "298 K": 23.9, "600 K": 24.7, "1000 K": 24.8}, "isochoric_specific_heat_at_298_K_J_per_g_K": 0.361, "mean_on_site_force_constant_N_per_m": {"Ca": 77, "Sn": 59, "Se": 79}, "rms_displacement_along_one_axis_at_298_K_Å": {"Ca": 0.1, "Sn": 0.11, "Se": 0.096}, "rms_displacement_along_one_axis_at_0_K_Å": {"Ca": 0.052, "Sn": 0.043, "Se": 0.044}, "rms_displacement_by_axis_at_298_K_Å": {"Ca": {"a": 0.1, "b": 0.1, "c": 0.1}, "Sn": {"a": 0.109, "b": 0.11, "c": 0.109}, "Se": {"a": 0.095, "b": 0.096, "c": 0.096}}}, "structure": {"cell": {"a": 7.272, "b": 12.596, "c": 7.268, "beta": 109.49}, "sites": [["Ca", "2a", 0, 0, 0], ["Ca", "4g", 0, 0.3353, 0], ["Ca", "4h", 0, 0.1672, 0.5], ["Sn", "2d", 0, 0.5, 0.5], ["Se", "4i", 0.2464, 0, 0.7521], ["Se", "8j", 0.2471, 0.1687, 0.2476]], "relaxed_in": "r²SCAN+rVV10", "starting_structure": "a calculated one from the Alexandria database"}, "ground_state": {"method": "r²SCAN+rVV10", "program": "dft", "energy_above_hull_meV_per_atom": 26, "magnetic_order": "none"}, "notes_on_the_results": {"notes": ["The zone's boundary is listed only where a wave doubles the cell. The softest mode there has 45% of its kinetic energy on Se, 42% on Sn and 13% on Ca. Sn moves furthest.", "The spectrum has no gap wider than 6 cm⁻¹."]}, "run_times": {"this_property": ["r²SCAN+rVV10 single point (12 atoms, 96 k-points): 26 s on 4 vCPUs (AMD EPYC).", "r²SCAN+rVV10 single point, 99 runs: from 12 s (12 atoms, 96 k-points) to 42 s (24 atoms, 48 k-points) on 16 vCPUs, summing to 40 min.", "r²SCAN DFPT permittivity and Born charges with their ground state (12 atoms, 60 k-points, further k-points of its own for the field's response): 27 s on 16 vCPUs (AMD EPYC).", "phonopy, phonon spectrum and thermal properties from given force constants (12 atoms): 5 s on 4 vCPUs (AMD EPYC).", "phonopy, phonon density of states from given force constants (12 atoms): 3 s on 4 vCPUs (AMD EPYC).", "phonopy, phonon dispersion from given force constants (12 atoms): 2 s on 4 vCPUs (AMD EPYC).", "Together these used 11 vCPU-hours."]}}